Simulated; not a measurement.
{"formula": "Hf2Ni2GaBi", "space_group": "I-42d", "property": "refractive index and optical absorption", "method": {"name": "r²SCAN by independent particles, moved to HSE06's gap, without excitons, local fields, phonons or spin–orbit coupling", "program": "dft", "known_error": "In our tests on 54 crystals with direct gaps over 1.2 eV, it missed the refractive index measured below the gap by 3% on average, while Abbe numbers were about a quarter too high, and absorption near the edge was often only half the measured."}, "notes": ["If p, d or f levels of Bi form a band edge, spin–orbit coupling mixes them, which can brighten a weak or forbidden transition, though not one that parity forbids.", "The onsets share the error of HSE06's gap. In our tests on eight compounds of Cr, Fe, Co or Ni without moments, HSE06's gap was always wider than the measured one, by 0.5 to 2.3 eV, about as much as it lay above plain r²SCAN's.", "The remaining notes are on the crystal's structure and ground state.", "Without spin–orbit coupling, the gap in r²SCAN of a compound of Pb, Bi or Po can be far wider than the real one, as it is in PbTe and Bi₂Te₃."], "structure": {"cell": {"a": 6.039, "c": 12.025}, "sites": [["Hf", "8c", 0, 0, 0.2408], ["Ni", "8d", 0.2415, 0.25, 0.125], ["Ga", "4a", 0, 0, 0], ["Bi", "4b", 0, 0, 0.5]], "relaxed_in": "r²SCAN", "starting_structure": "a calculated one from the Open Quantum Materials Database"}, "values": {"refractive_index_at_long_wavelengths": 4.53, "electronic_permittivity": 20.5, "refractive_index_at_589_nm": 4.66, "refractive_index_at_589_nm_by_polarisation": {"across c": 4.52, "along c": 4.93}, "birefringence_at_long_wavelengths": 0.019, "birefringence_at_589_nm": 0.406, "abbe_number": null, "onset_of_direct_absorption_at_1_per_μm_eV": 0.98, "onset_above_band_gap_eV": 0.55, "onset_of_direct_absorption_at_10_per_μm_eV": 1.42, "direct_absorption_at_589_nm_per_μm": 49, "efficiency_of_an_ideal_solar_cell_0.5_μm_thick_by_direct_absorption_percent": 7.9}, "ground_state": {"method": "r²SCAN", "program": "dft", "energy_above_hull_meV_per_atom": 0, "magnetic_order": "none"}, "notes_on_the_results": {"notes": ["Every transition is moved down by 0.05 eV, which makes the least direct gap 0.43 eV, as in HSE06. That is also its band gap.", "The transition across r²SCAN's least direct gap, at Γ, is forbidden or nearly so: its Kane energy 2|p|²/m is under 0.01 eV. The first transition at that point whose mean Kane energy is 1 eV or more lies 1.38 eV higher.", "Direct absorption that is under 1 per μm, but can still matter in a thick piece, begins at the least direct gap of 0.43 eV.", "The polarisations' onsets lie close together: their spread, from where one reaches 1 per μm to where all do, is 0.01 eV.", "Up to 7 eV, the mean ε₂, smoothed by 0.1 eV, has peaks of 21 at 1.8 eV and 26 at 3.5 eV.", "Light of 589 nm lies above the direct gap, so the index there is the real part of a complex one, which we haven't tested and which can change fast with the wavelength. The mean index doesn't rise from 656 nm to 486, where it is 4.98 and 4.25, so it has no Abbe number.", "Sunlight (AM1.5G) offers 66.8 mA/cm² above the band gap of 0.43 eV, of which a film 500 nm thick on a mirror, with no reflection at its front, absorbs 49.4. With only the radiative loss of a perfect absorber with that gap, a film's efficiency would be 7.9%."]}, "run_times": {"this_property": ["HSE06 single point with band energies (12 atoms, 75 k-points, bands at 4 k-points): 2.4 min on 16 vCPUs (Intel Xeon).", "r²SCAN single point with independent-particle optics (12 atoms, 147 k-points, 200 bands, k·p interpolation between the k-points): 77 s on 4 vCPUs (AMD EPYC).", "r²SCAN single point with independent-particle optics (12 atoms, 147 k-points, 1 k-point for the optics, 55 empty bands): 38 s on 4 vCPUs (AMD EPYC).", "Together these used 46 vCPU-minutes."]}}